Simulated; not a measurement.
{"formula": "CaTi2O4", "space_group": "Cmcm", "property": "altermagnetism and spin splitting", "method": {"name": "r²SCAN+U (U = 1.4 eV on Ti)", "program": "dft", "known_error": "Its classing of a given order agreed with a second analysis for all 137 antiferromagnets in our tests, so it is as sure as the calculated order and structure."}, "notes": ["The remaining notes are on the crystal's structure and ground state.", "r²SCAN+U can choose the wrong magnetic order, or give one to a crystal that really has none.", "A U can give moments to a compound with one d electron that really has none, as it does the metal SrVO₃, and VO₂, whose ions really pair."], "caution": "The crystal's structure or ground state is in some doubt; see the notes after the results.", "values": {"is_altermagnet": false, "largest_spin_moment_within_a_sphere_μB": 0.64, "best_other_order_less_best_altermagnet_meV_per_magnetic_atom": -94}, "structure": {"cell": {"a": 3.094, "b": 10.024, "c": 9.987}, "sites": [["Ca", "4c", 0, 0.1142, 0.25], ["Ti", "8f", 0, 0.368, 0.0678], ["O", "4a", 0, 0, 0], ["O", "4c", 0, 0.4408, 0.25], ["O", "8f", 0, 0.2722, 0.6072]], "relaxed_in": "r²SCAN+U (U = 1.4 eV on Ti)", "starting_structure": "a measured one from the Crystallography Open Database"}, "ground_state": {"method": "r²SCAN+U", "program": "dft", "energy_above_hull_meV_per_atom": 0, "magnetic_order": "antiferromagnetic"}, "notes_on_the_results": {"notes": ["In the calculated order, spins are opposed in all of the Ti–Ti pairs at 2.97 Å and in all at 3.09 Å. The real crystal's pattern can be another.", "It isn't an altermagnet, since a translation takes one spin's atoms to the other's, which makes the two spins' bands the same at every k-point. Of the orders that were searched, the best altermagnet lies 94 meV per Ti higher. That compares the best order of each sort on the structure and k-points of the search's rougher runs, and so leaves out what each gains by relaxing.", "The remaining notes are on the crystal's structure and ground state.", "Only estimates put some other structures of this formula higher, so one may still be lower. They rest on stored DFT results in the DFT code's r²SCAN+U+rVV10, shifted by a fit to the scale of the DFT code's r²SCAN+U. Only the shift depends on structures that a learned potential relaxed.", "The lowest calculated mixture of competing phases rests on the fitted energy of Ti, with which that metal's compounds are usually off by 0.1 eV for each of its atoms, and seldom by over 0.3. Alloys and other metal-rich compounds of Ti are left out in r²SCAN+U, and one of them might lower the mixture."]}}